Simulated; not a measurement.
{"formula": "Fe2NiIr5", "space_group": "I4/mmm", "property": "Mössbauer parameters", "of": {"nucleus": "193Ir"}, "method": {"name": "r²SCAN", "program": "dft", "known_error": "These runs use the DFT code's usual PAW data, as the ground state did."}, "notes": ["The hyperfine field rests on the calculated magnetic order, leaves out its orbital and dipolar parts, which can be as large, and isn't given as a value. It has hardly been tested at this nucleus, and may be several times off.", "Spin–orbit coupling is left out, which can move the gradients at and beside Ir. In our tests it moved some heavy elements' by next to nothing, and Bi's in Bi₂Se₃ by over half.", "The gradients are those of the magnetic state, whose order, uneven filling of the orbitals or slight distortion can give a site a gradient or an asymmetry that the structure's symmetry forbids.", "Where the asymmetry is near 1, the signs and Vzz's axis say little.", "The remaining notes are on the crystal's structure and ground state.", "r²SCAN puts the magnetic metals Cr, Fe and Co too low in energy beside many of their compounds, so one that has been made can seem unstable, most of all where that element is among its competing phases.", "r²SCAN can give a metal moments that are too large, or that the real one lacks, and can choose the wrong order."], "structure": {"cell": {"a": 5.381, "c": 7.392}, "sites": [["Fe", "4c", 0, 0.5, 0], ["Ni", "2a", 0, 0, 0], ["Ir", "2b", 0, 0, 0.5], ["Ir", "8f", 0.25, 0.25, 0.25]], "relaxed_in": "r²SCAN", "starting_structure": "a calculated one from the Alexandria database"}, "values": {"sites": {"Ir1": {"isomer_shift_mm_per_s": 0.65, "quadrupole_splitting_mm_per_s": -1.18, "Vzz_1e21_V_per_m2": -7.63, "asymmetry": 0, "Vzz_axis": "along c", "contact_hyperfine_field_T": null}, "Ir2": {"isomer_shift_mm_per_s": 0.51, "quadrupole_splitting_mm_per_s": -1.62, "Vzz_1e21_V_per_m2": -9.29, "asymmetry": 0.91, "Vzz_axis": "at 16° to its shortest bond (to Ir)", "contact_hyperfine_field_T": null}}, "mean_isomer_shift_mm_per_s": 0.54}, "ground_state": {"method": "r²SCAN", "program": "dft", "energy_above_hull_meV_per_atom": 42, "magnetic_order": "antiferromagnetic"}, "notes_on_the_results": {"notes": ["The parameters are for atoms at rest. Velocities are for the γ ray of 73 keV. The splitting has the sign of eQVzz, for the ground level's tabulated quadrupole moment Q of +751 mb (Stone, IAEA, INDC(NDS)-0833, 2021). A site's number counts its element's sites in the structure's order.", "At Ir1 the calculation gives a contact hyperfine field of zero.", "At Ir2 the calculation gives a contact hyperfine field of zero.", "By Löwdin's projections in the DFT code, Ir1's d orbitals hold 7.93 electrons, and dxy + dx²−y² − (dxz + dyz)/2 − dz² is +0.08, with z along the axis of Vzz; Ir2's d orbitals hold 8.00 electrons, and dxy + dx²−y² − (dxz + dyz)/2 − dz² is +0.10, with z along the axis of Vzz. These counts move charge from anions to cations, so they compare only between sites with like neighbours, and to about 0.03 electron. A positive imbalance makes Vzz more positive, but uneven p orbitals, which aren't counted, often outweigh it.", "The isomer shift is against Ir metal, from the density at the nucleus by a straight line that is fitted to the measured shifts of 7 sites. So few sites make the known error itself unsure, and five of them are complex ions, which we calculated in salts of our own choice."]}, "run_times": {"this_property": ["r²SCAN single point with electric field gradients (16 atoms, 864 k-points, spin-polarised): 53 s on 16 vCPUs (Intel Xeon).", "r²SCAN single point with electric field gradients on a coarser k-mesh as a check (16 atoms, 400 k-points, spin-polarised): 5.1 min on 4 vCPUs (Intel Xeon).", "r²SCAN single point (16 atoms, 400 k-points, spin-polarised): 25 s on 16 vCPUs (AMD EPYC).", "Together these used 41 vCPU-minutes."]}}